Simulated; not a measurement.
{"formula": "KBe2(BO3)F2", "space_group": "R32", "property": "electric field gradients and quadrupole couplings", "method": {"name": "r²SCAN", "program": "dft", "known_error": "In our tests on 74 crystals, 83 quadrupole couplings of various elements lay typically 10% from the measured ones, and within 25% four times in five, though small ones can be far off."}, "notes": ["The gradients are for atoms at rest. Vzz is the tensor's principal value of largest size. A coupling is the size of eQVzz/h, for the isotope's tabulated quadrupole moment Q (Stone, IAEA, INDC(NDS)-0833, 2021).", "The remaining notes are on the crystal's structure and ground state.", "The gap in r²SCAN is typically 20 to 30% too narrow, by our tests."], "structure": {"cell": {"a": 4.425, "c": 18.535}, "sites": [["K", "3a", 0, 0, 0], ["Be", "6c", 0, 0, 0.1976], ["B", "3b", 0, 0, 0.5], ["O", "9e", 0.6906, 0, 0.5], ["F", "6c", 0, 0, 0.2797]], "relaxed_in": "r²SCAN", "starting_structure": "a measured one from the Crystallography Open Database"}, "values": {"sites": {"K": {"Vzz_1e21_V_per_m2": 2.87, "asymmetry": 0.0, "isotope": "39K", "quadrupole_coupling_size_MHz": 4.18, "highest_NQR_line_MHz": 2.09}, "Be": {"Vzz_1e21_V_per_m2": -0.187, "asymmetry": 0.0, "isotope": "9Be", "quadrupole_coupling_size_MHz": 0.239, "highest_NQR_line_MHz": 0.12}, "B": {"Vzz_1e21_V_per_m2": 2.64, "asymmetry": 0.0, "Vzz_axis": "along c", "isotope": "11B", "quadrupole_coupling_size_MHz": 2.59, "highest_NQR_line_MHz": 1.29}, "O": {"Vzz_1e21_V_per_m2": 5.94, "asymmetry": 0.62, "isotope": "17O", "quadrupole_coupling_size_MHz": 3.68, "highest_NQR_line_MHz": 1.03}, "F": {"Vzz_1e21_V_per_m2": 5.17, "asymmetry": 0.0}}}, "ground_state": {"method": "r²SCAN", "program": "dft", "energy_above_hull_meV_per_atom": 0, "magnetic_order": "none"}, "notes_on_the_results": {"notes": ["By Löwdin's projections, B's p orbital along the axis of Vzz holds 0.50 electrons, and the two across it 0.62 each on average. These counts move charge from anions to cations, so they compare only between sites with like neighbours, and to about 0.03 electron. In our tests an imbalance of under 0.2 electron followed the gradient poorly."]}, "run_times": {"this_property": ["r²SCAN single point with electric field gradients (9 atoms, 392 k-points): 6 s on 4 vCPUs (AMD EPYC).", "r²SCAN single point (9 atoms, 392 k-points): 9 s on 4 vCPUs (AMD EPYC).", "Together these used 60 vCPU-seconds."]}}